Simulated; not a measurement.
{"material": "Fm-3m Pd(110) on P4/mcc NbTe₄(110)", "family": "joints between two conductors", "design": {"substrate": "NbTe4", "film": "Pd", "fit": 1}, "method": "One abrupt interface between two stoichiometric slabs in vacuum, at 0 K, with the film strained to the substrate. Indices are on the axes of each space group's standard setting. Each crystal was relaxed beforehand in r²SCAN+rVV10 in VASP. The learned potential PET-MAD ranked its faces and endings, and with D3 chose the arrangement, and but for magnetic metals and some other magnets set the film's thinning and inner displacements and each slab's far face, which DFT holds as they are. r²SCAN+rVV10 in our DFT code (PAW, 480 eV, dipole correction) relaxed up to 6 Å on each side of the interface, and the same atoms of each slab alone, for up to three pairs of endings. The values are those of the pair with the highest work of separation less the cost of its two cuts, which is the potential's less what the bare slabs gain in DFT.", "check_against_measurements": {"summary": "The works were compared with published values for 30 pairs. The 6 pairs of solid elements, whose values rest on estimated surface energies, were 0.27 J/m² off (root mean square), but the 24 of a metal on a carbide, nitride or boride, mostly measured as liquid drops and then raised by 28% (the median by which the solid metals' calculated surface energies exceed their liquids' measured surface tensions), were 1.3 J/m² too high on average, and their differences hardly beat predicting none (1.15 against 1.26 J/m²). The work functions of 41 faces, nearly all of elements, were 0.31 eV off, and 0.11 eV too low on average. Works between other compounds, and the distance, are unchecked. About a fifth of the library was added after this comparison: most of its magnets, ordered alloys and semimetals, every crystal of over 24 atoms, and those with Pr, Nd or a noble gas.", "properties": {"work of separation": {"bar": "missed, with an error in a change of 1.18 J/m², against a bar of 0.45 and 1.44 for predicting no change", "least_change_taken_as_resolved": "1.45 J/m²"}, "contact potential": {"bar": "missed, with an error in a change of 0.41 eV, against a bar of 0.30 and 0.82 for predicting no change", "least_change_taken_as_resolved": "0.45 eV"}}}, "warnings": ["Nothing tests how far the two crystals would react in time, or whether this interface could be grown. Other faces, endings or oxygen contents can give very different values."], "caution": "Some of these results are doubtful; see the notes after them.", "substrate": {"formula": "NbTe4", "space_group": "P4/mcc", "lattice_lengths_A": [6.55, 6.55, 6.895], "face": "(110)", "cells_in_the_ending": 1, "outer_planes_before_relaxing": "Te₂, Te₂ at 1.3 Å, Nb₂ at 2.2 Å", "on_the_relaxed_bare_face": "each element's outermost atom lies at a depth of 0.0 Å for Te and 2.2 Å for Nb", "bare_work_function_eV": 3.96}, "film": {"formula": "Pd", "space_group": "Fm-3m", "lattice_lengths_A": [3.897, 3.897, 3.897], "face": "(110)", "cells_in_the_ending": 1, "outer_planes_before_relaxing": "Pd, Pd at 1.4 Å, Pd at 2.8 Å", "note": "The lattice lengths are the unstrained crystal's, and the bare levels the strained film's.", "bare_work_function_eV": 4.88}, "fit": "6 cells of Pd(110) on 1 of NbTe₄(110), with [1-1-1] along [001], in 63.9 Å² and 84 atoms; the film is strained by +2.1% and −3.0% in the plane and +1.1% along its normal", "values": {"work_of_separation_J_per_m2": 2.5, "shortest_distance_across_A": 2.51, "contact_potential_eV": 0.91}, "standard_errors": {}, "definitions": {"work_of_separation_J_per_m2": "The energy to part the interface into two relaxed slabs, with the film still strained.", "shortest_distance_across_A": "The shortest distance between an atom of the substrate and one of the film.", "contact_potential_eV": "The film's work function less the substrate's, on the bare faces that join."}, "search": ["the learned potential PET-MAD, with D3's dispersion, relaxed 32 placings, and has a work of separation of 2.38 J/m² for this one", "NbTe₄ ends, before relaxing and in one cell of its face, in Te₂, Te₂ at 1.3 Å, Nb₂ at 2.2 Å"], "other_endings": [], "bonding": "shortest distance across 2.51 Å (Pd–Te, the film's atom first); contacts within 1.17 times their covalent radii and 0.7 Å of both atoms' shortest: Pd–Te 32.9 per nm² at 2.51–2.92 Å, Pd–Nb 4.7 per nm² at 3.04–3.18 Å", "structure": {"cell_A": [[6.895, 0.0, 0.0], [0.0, 9.263, 0.0], [0.0, 0.0, 38.4]], "symbols": "Te Te Te Te Nb Nb Te Te Te Te Te Te Te Te Nb Nb Te Te Te Te Te Te Te Te Nb Nb Te Te Te Te Pd Pd Pd Pd Pd Pd Pd Pd Pd Pd Pd Pd Pd Pd Pd Pd Pd Pd Pd Pd Pd Pd Pd Pd Pd Pd Pd Pd Pd Pd Pd Pd Pd Pd Pd Pd Pd Pd Pd Pd Pd Pd Pd Pd Pd Pd Pd Pd Pd Pd Pd Pd Pd Pd", "substrate_atoms": 30, "positions_from_the_learned_potential_A": [[0.0, 8.68, 6.54], [3.45, 0.59, 6.53], [0.0, 1.97, 7.52], [3.45, 7.3, 7.52], [5.18, 0.0, 8.77], [1.73, 0.0, 8.77], [0.0, 7.03, 9.45], [3.45, 2.23, 9.45], [6.89, 0.85, 10.94], [3.45, 8.41, 10.94], [6.89, 3.74, 11.02], [3.44, 5.53, 11.02], [0.0, 6.79, 12.36], [3.45, 2.47, 12.36], [5.17, 4.63, 13.21], [1.72, 4.63, 13.21], [0.0, 2.47, 14.06], [3.45, 6.79, 14.06], [6.89, 5.5, 15.41], [3.45, 3.83, 15.34], [6.89, 8.47, 15.95], [3.38, 0.84, 15.65], [6.84, 2.16, 17.02], [3.4, 7.13, 17.35], [4.95, 0.16, 17.9], [1.88, 0.25, 18.01], [0.21, 7.66, 19.47], [3.47, 2.61, 18.54], [6.76, 3.25, 19.78], [3.62, 9.04, 20.34], [4.35, 3.81, 31.87], [6.65, 3.04, 30.58], [4.35, 3.81, 29.16], [6.64, 3.04, 27.77], [4.34, 3.81, 26.41], [6.65, 3.04, 25.04], [4.38, 3.79, 23.62], [6.69, 3.0, 22.33], [4.37, 3.89, 20.69], [4.35, 8.44, 31.87], [6.65, 7.67, 30.58], [4.35, 8.44, 29.16], [6.64, 7.67, 27.77], [4.34, 8.44, 26.41], [6.63, 7.68, 25.0], [4.3, 8.46, 23.62], [6.58, 7.77, 22.19], [4.69, 6.63, 19.58], [6.65, 5.35, 31.87], [2.05, 4.58, 30.58], [6.64, 5.36, 29.16], [2.04, 4.58, 27.77], [6.64, 5.35, 26.41], [2.07, 4.57, 25.01], [6.67, 5.37, 23.68], [2.15, 4.51, 22.22], [6.79, 5.45, 20.97], [6.65, 0.72, 31.87], [2.05, 9.21, 30.58], [6.64, 0.72, 29.16], [2.04, 9.21, 27.77], [6.64, 0.72, 26.41], [2.03, 9.21, 25.04], [6.59, 0.73, 23.65], [1.91, 9.23, 22.31], [6.51, 0.73, 20.49], [2.05, 6.9, 31.87], [4.35, 6.13, 30.58], [2.05, 6.9, 29.16], [4.34, 6.12, 27.77], [2.04, 6.9, 26.41], [4.34, 6.13, 25.02], [2.05, 6.87, 23.63], [4.4, 6.13, 22.29], [2.27, 6.83, 20.86], [2.05, 2.26, 31.87], [4.35, 1.49, 30.58], [2.05, 2.27, 29.16], [4.34, 1.49, 27.77], [2.04, 2.26, 26.41], [4.33, 1.5, 25.01], [2.07, 2.25, 23.64], [4.35, 1.49, 22.17], [2.07, 2.19, 20.7]], "relaxed_positions_A": [[0.0, 8.68, 6.54], [3.45, 0.59, 6.53], [0.0, 1.97, 7.52], [3.45, 7.3, 7.52], [5.18, 0.0, 8.77], [1.73, 0.0, 8.77], [0.0, 7.03, 9.45], [3.45, 2.23, 9.45], [6.89, 0.85, 10.94], [3.45, 8.41, 10.94], [6.89, 3.74, 11.02], [3.44, 5.53, 11.02], [0.0, 6.79, 12.36], [3.45, 2.47, 12.36], [5.17, 4.63, 13.21], [1.72, 4.63, 13.21], [0.0, 2.47, 14.06], [3.45, 6.79, 14.06], [6.89, 5.49, 15.38], [3.44, 3.75, 15.34], [6.77, 8.41, 15.88], [3.33, 0.76, 15.68], [6.73, 2.03, 17.0], [3.26, 7.09, 17.28], [4.9, -0.01, 17.97], [1.69, 0.12, 17.92], [0.16, 7.57, 19.33], [3.39, 2.32, 18.64], [6.74, 3.36, 19.75], [4.2, 8.67, 20.89], [4.35, 3.93, 31.89], [6.65, 3.16, 30.6], [4.35, 3.94, 29.18], [6.64, 3.16, 27.79], [4.34, 3.93, 26.43], [6.66, 3.16, 25.04], [4.38, 3.93, 23.61], [6.68, 3.12, 22.31], [4.34, 3.95, 20.67], [4.35, 8.56, 31.89], [6.65, 7.79, 30.6], [4.35, 8.57, 29.18], [6.64, 7.79, 27.79], [4.34, 8.56, 26.43], [6.64, 7.8, 25.01], [4.32, 8.59, 23.65], [6.62, 7.92, 22.16], [4.67, 6.39, 19.34], [6.65, 5.48, 31.89], [2.05, 4.71, 30.6], [6.65, 5.48, 29.18], [2.05, 4.71, 27.79], [6.64, 5.48, 26.43], [2.06, 4.7, 25.02], [6.66, 5.49, 23.67], [2.15, 4.68, 22.23], [6.78, 5.54, 20.99], [6.65, 0.85, 31.89], [2.05, 9.34, 30.6], [6.65, 0.85, 29.18], [2.05, 9.34, 27.79], [6.64, 0.85, 26.43], [2.04, 9.32, 25.02], [6.66, 0.85, 23.66], [2.0, 9.34, 22.19], [6.72, 0.76, 20.28], [2.05, 7.02, 31.89], [4.35, 6.25, 30.6], [2.05, 7.02, 29.18], [4.34, 6.25, 27.79], [2.05, 7.02, 26.43], [4.33, 6.26, 25.02], [2.02, 7.01, 23.58], [4.39, 6.26, 22.23], [2.25, 6.93, 20.69], [2.05, 2.39, 31.89], [4.35, 1.62, 30.6], [2.05, 2.39, 29.18], [4.34, 1.62, 27.79], [2.05, 2.39, 26.43], [4.35, 1.63, 25.02], [2.08, 2.37, 23.65], [4.39, 1.64, 22.16], [2.03, 2.38, 20.82]], "largest_force_eV_per_A": 0.049}, "notes_on_the_results": {"warnings": ["The joined cell has rearranged, moving an atom of Te in NbTe₄ by 2.5 Å and an atom of Pd in Pd by 2.7 Å, and another search could end elsewhere.", "The crystals have begun to react or mix, and the values include that. These atoms have lost at least half of their shortest bonds to their own crystal, and are bonded to the other: 1 Te of NbTe₄ (from Nb to Pd)."]}, "run_times": ["structure search with the learned potential PET-MAD and D3 (84 atoms): 206 s on 16 vCPUs (AMD EPYC).", "r²SCAN+rVV10 relaxation of a slab in our DFT code, 3 runs (30 to 84 atoms): 26 to 212 s each on 16 vCPUs (AMD EPYC).", "r²SCAN+rVV10 single point of a slab in our DFT code, 3 runs (30 to 84 atoms): 26 to 282 s each on 16 vCPUs (AMD EPYC)."]}